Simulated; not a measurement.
{"formula": "Sr3Pt3Ga8", "space_group": "C2/m", "property": "orbital make-up of the electronic states", "method": {"name": "r²SCAN, with Löwdin's projections of the states", "program": "our DFT code", "known_error": "In our tests on 61 crystals, our DFT code and VASP agreed within 0.05 eV on a centre and 1 point on a share nine times in ten, but another choice of orbitals often changes a share by 10 to 60% of itself, and typically moves a centre by 0.1 eV, or by 0.3 for an early metal's d and 0.7 for a metal's p."}, "notes": ["Our DFT code projects the states on free atoms' orbitals, made orthogonal by Löwdin's method, and our own script averages over energy, so counts and shares are approximate.", "A shell's centre is the mean energy of the middle 80% of its filled states, over all its element's atoms, and its marks are the means around their 10% and 90% points. Its count includes its share of the bonds, so a formally empty shell has one too.", "Energies are from the Fermi level, and states are counted down to −12 eV, or −17 for Ga 4s and Ga 4p. A shell may have gaps between its marks, so its centre is a mean and needn't be a level. Weight in a distant band can pull a mark far out, and the centre too.", "Densities of states are of both spins, and are converged to about 5%, except beside narrow peaks and in dips. Those at the Fermi level are averaged over about 0.1 eV, so beside a steep edge they take in its tail.", "The rest of the states lies in shells that aren't named, such as most elements' outer s, or in no orbital, as between the atoms. Most metals' empty p shells aren't projected on, so their neighbours' counts and shares take in part of that weight.", "The empty d shell of Sr is projected on for the shares, and not for the counts.", "The d shell of Sr is wide enough to take in part of the neighbours' states, so its weight at the Fermi level can be too high.", "These states are calculated without spin–orbit coupling, which would split Pt 5d."], "values": {"filled_shells": {"Pt 5d": {"electrons_per_atom": 9.0, "centre_eV": -3.54, "lower_mark_eV": -5.1, "upper_mark_eV": -2.2}, "Ga 4s": {"electrons_per_atom": 1.2, "centre_eV": -6.39, "lower_mark_eV": -9.2, "upper_mark_eV": -1.9}, "Ga 4p": {"electrons_per_atom": 2.2, "centre_eV": -3.16, "lower_mark_eV": -7.4, "upper_mark_eV": -0.6}}, "states_at_the_fermi_level_per_eV_per_atom": 0.3, "mean_states_per_eV_per_atom_in_ranges_from_the_fermi_level": {"−1.5 to 0 eV": 0.4, "−0.3 to 0 eV": 0.29, "0 to 0.3 eV": 0.34, "0 to 1.5 eV": 0.33}, "shares_at_the_fermi_level_percent": {"Ga 4p": 52, "Sr 4d": 20, "Pt 5d": 13, "Ga 4s": 8, "the rest": 6}, "states_at_the_fermi_level_per_eV_per_atom_of_its_element": {"Sr 4d": 0.29, "Pt 5d": 0.19, "Ga 4s": 0.043, "Ga 4p": 0.28}}, "structure": {"cell": {"a": 16.089, "b": 4.477, "c": 9.126, "beta": 123.04}, "sites": [["Sr", "2a", 0, 0, 0], ["Sr", "4i", 0.2899, 0, 0.3031], ["Pt", "2c", 0, 0, 0.5], ["Pt", "4i", 0.3459, 0, -0.0009], ["Ga", "4i", 0.1335, 0, 0.4205], ["Ga", "4i", 0.1499, 0, 0.861], ["Ga", "4i", 0.3466, 0, 0.7172], ["Ga", "4i", 0.493, 0, 0.3204]], "relaxed_in": "r²SCAN", "starting_structure": "a calculated one from the Alexandria database"}, "ground_state": {"method": "r²SCAN", "program": "our DFT code", "energy_above_hull_meV_per_atom": 86, "magnetic_order": "none"}, "notes_on_the_results": {"notes": ["Within 1.5 eV of the Fermi level the density of states, per eV and atom and averaged over about 0.1 eV, is highest (0.56) at −1.20 eV. Within 1.5 eV of the Fermi level it is lowest (0.25) at +1.30 eV."]}, "run_times": {"this_property": ["Our DFT code, r²SCAN single point with density of states, 2 runs (14 atoms, 9×9×9 k-mesh, 16×16×16 k-mesh for the density of states): 5.5 to 6.1 min each on 16 vCPUs (Intel Xeon).", "Of these, the runs added for the analysis of the shells (methods run: r²SCAN) used 89 vCPU-minutes.", "Of these, the runs added for the analysis of the Fermi level (methods run: r²SCAN) used 97 vCPU-minutes.", "A calculation may also rest on runs that weren't added for it."]}}